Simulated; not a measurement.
{"formula": "TaPtS5", "space_group": "Cmcm", "property": "electric field gradients and quadrupole couplings", "method": {"name": "r²SCAN+rVV10", "program": "dft", "known_error": "In our tests on 74 crystals, 83 quadrupole couplings of various elements lay typically 10% from the measured ones, and within 25% four times in five, though small ones can be far off."}, "notes": ["The gradients are for atoms at rest. Vzz is the tensor's principal value of largest size. A coupling is the size of eQVzz/h, for the isotope's tabulated quadrupole moment Q (Stone, IAEA, INDC(NDS)-0833, 2021). A site's number counts its element's sites in the structure's order.", "Spin–orbit coupling is left out, which can move the gradients at and beside Pt and Ta. In our tests it moved some heavy elements' by next to nothing, and Bi's in Bi₂Se₃ by over half."], "caution": "Some of these results are doubtful; see the notes after them.", "structure": {"cell": {"a": 3.376, "b": 12.066, "c": 13.569}, "sites": [["Pt", "4a", 0, 0, 0], ["Ta", "4c", 0, 0.4964, 0.25], ["S", "4c", 0, 0.846, 0.25], ["S", "8f", 0, 0.1026, 0.1486], ["S", "8f", 0, 0.3941, 0.0801]], "relaxed_in": "r²SCAN+rVV10", "starting_structure": "a calculated one from the Open Quantum Materials Database"}, "values": {"sites": {"Pt": {"Vzz_1e21_V_per_m2": null}, "Ta": {"Vzz_1e21_V_per_m2": 6.74, "asymmetry": 0.17, "isotope": "181Ta", "quadrupole_coupling_size_MHz": 517, "highest_NQR_line_MHz": 110}, "S1": {"Vzz_1e21_V_per_m2": 8.43, "asymmetry": 0.59, "Vzz_axis": "along c", "isotope": "33S", "quadrupole_coupling_size_MHz": 14.1, "highest_NQR_line_MHz": 7.48}, "S2": {"Vzz_1e21_V_per_m2": 8.29, "asymmetry": 0.1, "Vzz_axis": "at 15° to its shortest bond (to Pt)", "isotope": "33S", "quadrupole_coupling_size_MHz": 13.9, "highest_NQR_line_MHz": 6.97}, "S3": {"Vzz_1e21_V_per_m2": -12.0, "asymmetry": 0.19, "Vzz_axis": "at 73° to its shortest bond (to Pt)", "isotope": "33S", "quadrupole_coupling_size_MHz": 20.1, "highest_NQR_line_MHz": 10.1}}}, "ground_state": {"method": "r²SCAN+rVV10", "program": "dft", "energy_above_hull_meV_per_atom": 63, "magnetic_order": "none"}, "notes_on_the_results": {"notes": ["In 10²¹ V/m², Vzz comes out as −5.48 (asymmetry 0.42) at Pt. That isn't given as a value, since it's what is left of large parts that cancel, on which our codes have disagreed.", "By Löwdin's projections, S1's p orbital along the axis of Vzz holds 1.35 electrons, and the two across it 1.50 each on average; S2's p orbital along the axis of Vzz holds 1.36 electrons, and the two across it 1.54 each on average; S3's p orbital along the axis of Vzz holds 1.63 electrons, and the two across it 1.36 each on average. These counts move charge from anions to cations, so they compare only between sites with like neighbours, and to about 0.03 electron. In our tests such counts followed large changes of a gradient, but not always those of about 10%.", "At Ta, a coarser mesh of k-points may change the gradient by up to a quarter, or by 0.04 × 10²¹ V/m² where it is small."]}, "run_times": {"this_property": ["r²SCAN+rVV10 single point with electric field gradients, 2 runs (14 atoms): 13 s (320 k-points) and 20 s (720 k-points) on 16 vCPUs (AMD EPYC).", "r²SCAN+rVV10 single point (14 atoms, 320 k-points): 15 s on 16 vCPUs (AMD EPYC).", "Together these used 13 vCPU-minutes."]}}